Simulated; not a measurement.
{"formula": "La2ScPd3Ga4", "space_group": "P-4m2", "property": "Bader charges", "method": {"name": "r²SCAN, with Bader's analysis of the density", "program": "our DFT code", "known_error": "In our tests on over 100 crystals, our DFT code's and VASP's mean charges of an element differed by 0.01 e in the median, and by about 0.3 e at most, in perchlorates, where our DFT code's match a calculation with all the electrons."}, "notes": ["Sites are numbered by element in the order of the structure's list, and are given only where an element's atoms differ by 0.05 e or more.", "A Bader charge is not an oxidation state: in a salt it's usually smaller, and in an alloy it also counts how the atoms share the space.", "Our own script averages the atoms' charges, and gives any maximum of the density on a bond between two like atoms of a non-metal or metalloid to those atoms.", "Electrons between the atoms, as in an electride, count as an atom's unless the density has a maximum there."], "values": {"mean_charges_e": {"La": 1.53, "Sc": 1.46, "Pd": -1.14, "Ga": -0.28}, "charges_of_unlike_sites_e": {"Pd1": -1.21, "Pd2": -1.1, "Ga1": 0.18, "Ga2": 0.19, "Ga3": -0.74}, "mean_basin_volumes_Å3": {"La": 22.6, "Sc": 12.6, "Pd": 23.7, "Ga": 19.2}}, "structure": {"cell": {"a": 4.272, "c": 11.277}, "sites": [["La", "2g", 0, 0.5, 0.2646], ["Sc", "1a", 0, 0, 0], ["Pd", "1b", 0.5, 0.5, 0], ["Pd", "2g", 0, 0.5, 0.6233], ["Ga", "1c", 0.5, 0.5, 0.5], ["Ga", "1d", 0, 0, 0.5], ["Ga", "2g", 0, 0.5, 0.8459]], "relaxed_in": "r²SCAN", "starting_structure": "a calculated one from the Alexandria database"}, "ground_state": {"method": "r²SCAN", "program": "our DFT code", "energy_above_hull_meV_per_atom": 83, "magnetic_order": "none"}, "run_times": {"this_property": ["Our DFT code, r²SCAN single point with Bader charges (10 atoms, 384 k-points): 60 s on 4 vCPUs (Intel Xeon)."]}}